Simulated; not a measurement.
{"formula": "RbNTeO3F4", "space_group": "P-1", "property": "electric field gradients and quadrupole couplings", "method": {"name": "r²SCAN", "program": "dft", "known_error": "In our tests on 74 crystals, 83 quadrupole couplings of various elements lay typically 10% from the measured ones, and within 25% four times in five, though small ones can be far off."}, "notes": ["The gradients are for atoms at rest. Vzz is the tensor's principal value of largest size. A coupling is the size of eQVzz/h, for the isotope's tabulated quadrupole moment Q (Stone, IAEA, INDC(NDS)-0833, 2021). A site's number counts its element's sites in the structure's order.", "Spin–orbit coupling is left out, which can move the gradients at and beside Te. In our tests it moved some heavy elements' by next to nothing, and Bi's in Bi₂Se₃ by over half.", "The remaining notes are on the crystal's structure and ground state.", "The gap in r²SCAN is typically 20 to 30% too narrow, by our tests."], "caution": "Some of these results are doubtful; see the notes after them.", "values": {"sites": {"Rb1": {"Vzz_1e21_V_per_m2": 2.28, "asymmetry": 0.77, "isotope": "87Rb", "quadrupole_coupling_size_MHz": 7.35, "highest_NQR_line_MHz": 4.02}, "Rb2": {"Vzz_1e21_V_per_m2": 1.95, "asymmetry": 0.75, "isotope": "87Rb", "quadrupole_coupling_size_MHz": 6.3, "highest_NQR_line_MHz": 3.43}, "N1": {"Vzz_1e21_V_per_m2": 0.9, "asymmetry": 0.13, "Vzz_axis": "towards a neighbouring O", "isotope": "14N", "quadrupole_coupling_size_MHz": 0.444, "highest_NQR_line_MHz": 0.348}, "N2": {"Vzz_1e21_V_per_m2": 0.88, "asymmetry": 0.12, "Vzz_axis": "towards a neighbouring O", "isotope": "14N", "quadrupole_coupling_size_MHz": 0.437, "highest_NQR_line_MHz": 0.341}, "Te1": {"Vzz_1e21_V_per_m2": -38.2, "asymmetry": 0.13}, "Te2": {"Vzz_1e21_V_per_m2": -38.8, "asymmetry": 0.13}, "O1": {"Vzz_1e21_V_per_m2": 20.5, "asymmetry": 0.98, "isotope": "17O", "quadrupole_coupling_size_MHz": 12.7, "highest_NQR_line_MHz": 3.37}, "O2": {"Vzz_1e21_V_per_m2": 20.8, "asymmetry": 0.98, "isotope": "17O", "quadrupole_coupling_size_MHz": 12.9, "highest_NQR_line_MHz": 3.42}, "O3": {"Vzz_1e21_V_per_m2": 21.5, "asymmetry": 0.27, "isotope": "17O", "quadrupole_coupling_size_MHz": 13.3, "highest_NQR_line_MHz": 3.94}, "O4": {"Vzz_1e21_V_per_m2": 20.4, "asymmetry": 0.97, "isotope": "17O", "quadrupole_coupling_size_MHz": 12.6, "highest_NQR_line_MHz": 3.35}, "O5": {"Vzz_1e21_V_per_m2": 21.5, "asymmetry": 0.35, "isotope": "17O", "quadrupole_coupling_size_MHz": 13.3, "highest_NQR_line_MHz": 3.9}, "O6": {"Vzz_1e21_V_per_m2": 20.7, "asymmetry": 0.95, "isotope": "17O", "quadrupole_coupling_size_MHz": 12.8, "highest_NQR_line_MHz": 3.41}, "F1": {"Vzz_1e21_V_per_m2": 11.5, "asymmetry": 0.16}, "F2": {"Vzz_1e21_V_per_m2": 15.1, "asymmetry": 0.03}, "F3": {"Vzz_1e21_V_per_m2": 17.7, "asymmetry": 0.06}, "F4": {"Vzz_1e21_V_per_m2": 12.9, "asymmetry": 0.1}, "F5": {"Vzz_1e21_V_per_m2": 13.1, "asymmetry": 0.09}, "F6": {"Vzz_1e21_V_per_m2": 17.6, "asymmetry": 0.01}, "F7": {"Vzz_1e21_V_per_m2": 11.9, "asymmetry": 0.11}, "F8": {"Vzz_1e21_V_per_m2": 15.3, "asymmetry": 0.05}}}, "structure": {"cell": {"a": 8.92, "b": 9.091, "c": 9.457, "alpha": 76.5, "beta": 74.16, "gamma": 61.74}, "sites": [["Rb", "2i", 0.091, 0.141, 0.1409], ["Rb", "2i", 0.391, 0.3454, 0.7548], ["N", "2i", 0.1541, 0.5265, 0.149], ["N", "2i", 0.313, 0.0006, 0.5045], ["Te", "2i", 0.1191, 0.6706, 0.4233], ["Te", "2i", 0.3974, 0.8303, 0.812], ["O", "2i", 0.0398, 0.672, 0.1377], ["O", "2i", 0.1835, 0.4202, 0.0723], ["O", "2i", 0.2312, 0.0214, 0.6407], ["O", "2i", 0.2492, 0.1118, 0.4066], ["O", "2i", 0.25, 0.4817, 0.2476], ["O", "2i", 0.4495, 0.8723, 0.4812], ["F", "2i", 0.0982, 0.5035, 0.598], ["F", "2i", 0.1099, 0.7943, 0.5667], ["F", "2i", 0.1663, 0.9364, 0.9141], ["F", "2i", 0.2204, 0.8127, 0.2843], ["F", "2i", 0.3103, 0.6717, 0.8012], ["F", "2i", 0.3535, 0.54, 0.4428], ["F", "2i", 0.4013, 0.0202, 0.8792], ["F", "2i", 0.4404, 0.7108, 0.0025]], "relaxed_in": "r²SCAN", "starting_structure": "a calculated one from the Materials Project"}, "ground_state": {"method": "r²SCAN", "program": "dft", "energy_above_hull_meV_per_atom": 0, "magnetic_order": "none"}, "notes_on_the_results": {"notes": ["By Löwdin's projections, N1's p orbital along the axis of Vzz holds 0.98 electrons, and the two across it 1.06 each on average; N2's p orbital along the axis of Vzz holds 0.98 electrons, and the two across it 1.06 each on average. These counts move charge from anions to cations, so they compare only between sites with like neighbours, and to about 0.03 electron. In our tests an imbalance of under 0.2 electron followed the gradient poorly.", "Where the asymmetry is near 1, Vzz's sign and axis say little.", "The remaining notes are on the crystal's structure and ground state.", "The crystal's relaxation began in space group P1 with 40 atoms in the primitive cell, and ended within 0.03 Å of the higher symmetry of space group P-1."]}, "run_times": {"this_property": ["r²SCAN single point with electric field gradients (40 atoms, 72 k-points): 66 s on 16 vCPUs (AMD EPYC).", "r²SCAN single point (40 atoms, 72 k-points): 75 s on 16 vCPUs (AMD EPYC).", "Together these used 38 vCPU-minutes."]}}